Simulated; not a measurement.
{"material": "amorphous Sn₅₁Zn₄₉ oxide", "family": "amorphous oxide semiconductors", "design": {"base": "Sn", "second": "Zn", "second_percent": 49, "third": null, "third_percent": 0, "fourth": null, "fourth_percent": 0}, "nominal_atomic_percent": {"O": 60.16, "Sn": 20.32, "Zn": 19.52}, "method": "One cell of this glass, which learned potentials quenched from the melt and DFT then relaxed. One cell's values scatter about the glass's. Springs kept the hot anions from pairing. So fast a quench leaves more disorder than a real glass has, and the composition may really crystallise or unmix. VASP then calculated the cells in r²SCAN+rVV10 at one k-point, without spin. A cell counts as relaxed if no force is over 0.15 eV/Å. A learned potential proposes how the ions follow a strain or a field, and directions in which it slides are pinned. That can leave one cell's modulus a fifth too high. The moduli are Voigt's averages, an upper bound. Neighbours are counted within 1.32 times the cation's usual distance to its three nearest anions, and their means are over the cations. The mean bond length averages each kind of bond's median. The formation energy is from the elements' crystals and molecules, whose runs had their own cutoff and k-meshes, with no correction. The electrons' responses are plain r²SCAN's. The spectrum is of independent electrons on a finer mesh, with the empty bands raised by HSE06's shift. Tauc's line is fitted where α is 30,000 to 200,000 per cm, and no gap is given where it ends well below the cells' lowest transitions. The index is at 633 nm, from ε∞ in a finite field, with that spectrum's dispersion.", "check_against_measurements": {"summary": "Against measurements on dense films and bulk glasses of oxides and oxynitrides, this method's mean error, and its root-mean-square error in a change, were: density 1% low and 5% (45 cases); Young's modulus 18% low and 21% (29 cases); index 1% high and 3% (34 cases); dielectric constant κ 3% low and 37% (76 cases); Tauc gap 13% low and 23% (31 cases, and 1 with no value). Over amorphous materials of all sorts, they were 1% high and 2% for 50 bond lengths, and 1% high and 13% for 53 coordination numbers. No formation energy or thermal conductivity was compared.", "properties": {"density": {"bar": "met", "least_change_taken_as_resolved": "12%"}, "Young's modulus": {"bar": "missed, with an error in a change of 21% (23% among films), against a bar of 11% and 64% for predicting no change", "least_change_taken_as_resolved": "26%"}, "refractive index": {"bar": "missed, with an error in a change of 4.1% among films, against a bar of 3.5% and 19% for predicting no change", "least_change_taken_as_resolved": "7%"}, "dielectric constant κ": {"bar": "missed, with an error in a change of 37% (45% among films), against a bar of 15% and 90% for predicting no change", "least_change_taken_as_resolved": "57%"}, "mean bond length": {"bar": "missed, with an error in a change of 2.7% among films, against a bar of 2% and 22% for predicting no change", "least_change_taken_as_resolved": "4%"}, "mean coordination number": {"bar": "missed, with an error in a change of 13% (15% among films), against a bar of 10% and 69% for predicting no change", "least_change_taken_as_resolved": "17%"}}}, "atoms_in_the_cell": {"O": 59, "Sn": 20, "Zn": 19}, "density_g_per_cm3": 6.306, "youngs_modulus_gpa": 114.717, "mean_coordination": 5.308, "mean_bond_length_angstrom": 2.04, "formation_energy_ev_per_atom": -1.692, "bulk_modulus_gpa": 113.537, "shear_modulus_gpa": 43.075, "failures": [], "structure_from_the_learned_potential": {"cubic_cell_side_angstrom": 10.64, "positions_angstrom": {"O": [[6.416, 5.447, 3.023], [1.693, 8.406, 0.584], [5.244, 5.676, 8.342], [9.187, 1.245, 3.999], [9.626, 3.86, 6.449], [7.422, 1.309, 8.546], [0.807, 8.643, 8.336], [9.887, 6.051, 8.537], [9.566, 1.264, 6.9], [1.768, 6.081, 2.351], [3.223, 3.686, 8.615], [10.299, 6.276, 0.497], [0.302, 3.028, 2.774], [3.819, 2.49, 1.735], [3.228, 3.943, 3.756], [4.386, 1.273, 6.755], [9.627, 6.616, 2.938], [3.531, 10.208, 9.395], [7.625, 6.254, 0.077], [5.084, 9.075, 4.253], [0.176, 0.292, 9.994], [6.737, 0.042, 5.868], [7.735, 6.062, 5.993], [4.331, 5.082, 0.774], [0.383, 4.909, 4.379], [1.757, 1.004, 7.568], [6.684, 0.488, 2.786], [2.404, 1.721, 10.17], [3.174, 7.521, 7.475], [1.354, 3.803, 0.697], [7.543, 3.824, 9.266], [3.844, 7.473, 2.662], [2.332, 7.447, 4.749], [5.158, 6.052, 5.255], [2.291, 6.036, 9.801], [5.868, 8.66, 7.549], [6.801, 3.355, 6.655], [10.435, 7.175, 6.179], [6.693, 10.387, 10.528], [0.219, 9.775, 6.045], [6.523, 2.886, 1.376], [2.036, 5.149, 6.493], [3.407, 0.795, 3.843], [8.473, 3.787, 3.877], [1.168, 1.775, 4.784], [9.297, 8.87, 1.263], [6.02, 2.886, 4.08], [6.293, 7.921, 1.745], [3.76, 10.057, 1.628], [10.054, 3.181, 9.293], [1.191, 0.977, 1.657], [5.042, 2.402, 9.616], [1.146, 9.429, 3.305], [8.733, 1.376, 0.836], [4.535, 7.697, 10.398], [8.894, 9.476, 8.512], [2.99, 9.659, 5.752], [9.302, 3.907, 1.13], [7.65, 8.045, 3.92]], "Sn": [[3.203, 5.619, 8.041], [9.085, 4.97, 10.051], [0.038, 10.616, 7.924], [5.668, 7.243, 3.597], [7.828, 2.152, 2.742], [2.192, 2.249, 3.015], [1.571, 8.3, 6.414], [3.23, 3.509, 0.035], [2.162, 10.415, 0.302], [3.473, 1.429, 8.504], [8.168, 7.33, 1.732], [10.618, 2.222, 0.412], [0.084, 4.992, 2.133], [8.631, 2.744, 7.795], [3.079, 6.817, 0.913], [6.842, 1.755, 10.4], [10.163, 2.981, 4.732], [2.296, 5.522, 4.445], [6.836, 4.603, 4.921], [3.118, 9.248, 3.638]], "Zn": [[9.482, 7.811, 7.804], [5.08, 3.967, 2.513], [5.379, 9.289, 0.718], [0.687, 7.225, 9.739], [0.082, 5.343, 6.852], [7.292, 10.175, 7.679], [2.606, 0.952, 5.794], [4.265, 8.59, 8.683], [6.112, 6.856, 6.847], [0.028, 0.014, 4.342], [9.063, 6.952, 4.82], [4.87, 0.943, 2.512], [5.771, 6.16, 10.315], [5.781, 3.787, 8.303], [7.161, 9.897, 4.161], [0.313, 8.218, 2.079], [8.749, 10.092, 10.546], [5.972, 1.797, 5.712], [4.944, 9.74, 6.152]]}}, "structure_relaxed_by_dft": {"cubic_cell_side_angstrom": 10.629, "positions_angstrom": {"O": [[6.46, 5.47, 3.012], [1.696, 8.394, 0.584], [5.233, 5.66, 8.325], [9.183, 1.24, 3.988], [9.614, 3.861, 6.445], [7.423, 1.31, 8.541], [0.811, 8.637, 8.332], [9.865, 6.034, 8.524], [9.554, 1.269, 6.889], [1.77, 6.064, 2.345], [3.208, 3.675, 8.611], [10.303, 6.251, 0.495], [0.305, 3.025, 2.778], [3.819, 2.48, 1.728], [3.23, 3.94, 3.744], [4.379, 1.27, 6.752], [9.609, 6.592, 2.938], [3.534, 10.2, 9.394], [7.618, 6.256, 0.072], [5.083, 9.074, 4.251], [0.173, 0.277, 9.988], [6.73, 0.054, 5.863], [7.72, 6.065, 5.998], [4.333, 5.074, 0.773], [0.392, 4.904, 4.387], [1.749, 1.003, 7.57], [6.688, 0.516, 2.782], [2.388, 1.716, 10.169], [3.161, 7.506, 7.467], [1.349, 3.794, 0.698], [7.532, 3.825, 9.263], [3.836, 7.459, 2.665], [2.318, 7.445, 4.743], [5.138, 6.031, 5.234], [2.287, 6.024, 9.793], [5.858, 8.655, 7.543], [6.806, 3.349, 6.644], [10.424, 7.173, 6.177], [6.684, 10.378, 10.516], [0.226, 9.777, 6.031], [6.525, 2.9, 1.368], [2.046, 5.137, 6.481], [3.409, 0.792, 3.84], [8.468, 3.777, 3.88], [1.175, 1.782, 4.786], [9.275, 8.841, 1.27], [5.99, 2.917, 4.076], [6.276, 7.931, 1.751], [3.752, 10.042, 1.63], [10.045, 3.174, 9.284], [1.187, 0.976, 1.665], [5.032, 2.394, 9.611], [1.147, 9.411, 3.293], [8.732, 1.375, 0.826], [4.531, 7.68, 10.381], [8.879, 9.462, 8.5], [2.987, 9.651, 5.751], [9.279, 3.898, 1.144], [7.648, 8.043, 3.928]], "Sn": [[3.197, 5.606, 8.036], [9.073, 4.963, 10.048], [0.03, 10.603, 7.914], [5.658, 7.245, 3.597], [7.855, 2.163, 2.709], [2.199, 2.248, 3.015], [1.567, 8.298, 6.409], [3.227, 3.502, 0.041], [2.156, 10.398, 0.31], [3.464, 1.428, 8.501], [8.138, 7.307, 1.751], [10.621, 2.207, 0.4], [0.081, 4.982, 2.138], [8.619, 2.75, 7.786], [3.078, 6.809, 0.912], [6.834, 1.752, 10.389], [10.157, 2.971, 4.738], [2.307, 5.523, 4.438], [6.836, 4.604, 4.914], [3.117, 9.241, 3.634]], "Zn": [[9.458, 7.789, 7.81], [5.091, 3.975, 2.497], [5.367, 9.282, 0.703], [0.686, 7.224, 9.733], [0.09, 5.338, 6.841], [7.27, 10.166, 7.675], [2.6, 0.955, 5.792], [4.247, 8.58, 8.669], [6.094, 6.857, 6.835], [0.028, 0.007, 4.314], [9.06, 6.961, 4.827], [4.873, 0.944, 2.504], [5.771, 6.149, 10.286], [5.777, 3.774, 8.288], [7.155, 9.901, 4.15], [0.309, 8.183, 2.083], [8.745, 10.063, 10.54], [5.952, 1.802, 5.687], [4.937, 9.749, 6.146]]}}, "run_times": ["melt and quench on the learned potential PET-MAD-S 1.6 (with VASP's single points, to correct its pressure), 6 runs (98 to 100 atoms): 1,835 to 3,800 s each on 16 vCPUs (AMD EPYC, Intel Xeon).", "r²SCAN+rVV10 relaxation in VASP, 6 runs (98 to 100 atoms): 614 to 2,102 s each on 16 vCPUs (AMD EPYC, Intel Xeon).", "r²SCAN response to a field in VASP, 4 runs (98 to 100 atoms): 1,314 to 4,742 s each on 16 vCPUs (AMD EPYC, Intel Xeon).", "r²SCAN+rVV10 force constants in VASP, 4 runs (98 to 100 atoms): 1,503 to 3,059 s each on 16 vCPUs (AMD EPYC, Intel Xeon).", "r²SCAN+rVV10 elastic constants in VASP, 6 runs (98 to 100 atoms): 2,232 to 4,929 s each on 16 vCPUs (AMD EPYC, Intel Xeon).", "HSE06 levels in VASP, 4 runs (98 to 100 atoms): 208 to 422 s each on 16 vCPUs (AMD EPYC, Intel Xeon).", "r²SCAN optical spectrum in VASP, 4 runs (98 to 100 atoms): 1,428 to 1,969 s each on 16 vCPUs (AMD EPYC, Intel Xeon)."]}